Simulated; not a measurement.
{"formula": "BiSn2Te3", "space_group": "Immm", "property": "Bader charges", "method": {"name": "r²SCAN+rVV10, with Bader's analysis of the density", "program": "our DFT code", "known_error": "In our tests on over 100 crystals, our DFT code's and VASP's mean charges of an element differed by 0.01 e in the median, and by about 0.3 e at most, in perchlorates, where our DFT code's match a calculation with all the electrons."}, "notes": ["A Bader charge is not an oxidation state: in a salt it's usually smaller, and in an alloy it also counts how the atoms share the space.", "Our own script averages the atoms' charges, and gives any maximum of the density on a bond between two like atoms of a non-metal or metalloid to those atoms.", "Electrons between the atoms, as in an electride, count as an atom's unless the density has a maximum there.", "The values leave out spin–orbit coupling."], "values": {"mean_charges_e": {"Bi": 0.54, "Sn": 0.64, "Te": -0.6}, "mean_basin_volumes_Å3": {"Bi": 29.3, "Sn": 26.4, "Te": 36.7}}, "structure": {"cell": {"a": 4.694, "b": 6.374, "c": 12.84}, "sites": [["Bi", "2a", 0, 0, 0], ["Sn", "4i", 0, 0, 0.3335], ["Te", "2d", 0.5, 0, 0.5], ["Te", "4j", 0.5, 0, 0.1675]], "relaxed_in": "r²SCAN+rVV10", "starting_structure": "a calculated one from the Alexandria database"}, "ground_state": {"method": "r²SCAN+rVV10", "program": "our DFT code", "energy_above_hull_meV_per_atom": 77, "magnetic_order": "none"}, "notes_on_the_results": {"notes": ["The remaining notes are on the crystal's structure and ground state.", "Spin–orbit coupling takes the ground state's density of states at the Fermi level from 0.39 to 0.24 per eV per atom."]}, "run_times": {"this_property": ["Our DFT code, r²SCAN+rVV10 single point with Bader charges (6 atoms, 480 k-points): 17 s on 4 vCPUs (AMD EPYC)."]}}